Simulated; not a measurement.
{"material": "amorphous SiO₂ on InGaAs₂", "family": "amorphous insulators on silicon, germanium and other cubic channels", "design": {"channel": "InGaAs2", "host": "Si", "guest": null, "share": 0.4, "nitrogen": 0}, "what": "one periodic stack of amorphous SiO₂ and InGaAs₂(001), with two interfaces", "formula": "Ga24In24As40O118Si53", "method": "A stack is periodic, with two abrupt interfaces on InGaAs₂(001), and has no native oxide, interlayer, hydrogen or fixed charge. Both of the channel's faces end in Ga and In. The insulator has just enough extra anions to take the electrons of the faces' cut bonds. The channel is an unstrained, ordered cell of eight atoms, and not a random alloy. The insulator was melted and quenched between the faces by the learned potential PET-MAD, with every mass set to 25 u, under restraints that keep the channel whole, its back bonds free of anions, the anions apart and the film unpolarised. Then r²SCAN relaxed it for up to about eight steps at one k-point, with the channel's inner planes held, and lined up the two sides by the potentials at their atoms. The insulator's edges are medians over 6 cells of the glass alone, which PET-MAD quenched and r²SCAN relaxed. They are from PBE0 with 1/ε∞ of exact exchange, in one snapshot of PET-MAD's zero-point and 300 K vibrations. The channel's edges are HSE06's at r²SCAN's lattice, with the valence edge raised as spin–orbit coupling raises r²SCAN's. The code is our DFT code, but for the channel's lattice and spin–orbit shift and the glass's ε∞, which are VASP's.", "check_against_measurements": {"summary": "This method failed its check, against internal photoemission from one group on 12 channels and photoemission from seven groups on silicon. Between channels, a change in the insulator's conduction edge over the channel's valence edge was 0.68 eV off (root mean square), where 0.5 was allowed and predicting no change gives 0.70. A change of insulator was 0.69 eV off for electrons, against 0.64, and 0.87 for holes, against 0.92. Without silica, both were about twice as far off as predicting no change. Against internal photoemission, the conduction edges of insulators other than silica lay 0.5 eV too low on silicon, on average, and 0.5 eV too high on germanium. Barriers for holes were 0.7 eV too high on average, and Al₂O₃'s and HfO₂'s on silicon 0.9 to 2.3 eV too high. Nine of the alloy channels weren't compared, SiGe among them. The channel's gap, which the barrier for electrons subtracts, is unchecked, as are the density, the permittivity and the bonds.", "properties": {}}, "caveats": ["The potential feels no long-range field, and it sets where the ions near the interface end up, and so the interface's dipole. Melting eight pairs again in r²SCAN moved their mean barriers by up to 0.7 eV, and the standard errors leave that out.", "A stack has a gap if r²SCAN gives it over 0.3 eV at its one k-point. The others are averaged in, and the mean is unsound if they are the majority.", "By our own rule, a cell is partly crystallised if its cations' strongest Bragg peak is over half a perfect crystal's. Glassy ones have 0.15 to 0.4 of it, and some lie between.", "The hybrid's gaps of these glasses can miss those of real films by about 2 eV either way. Silica's is 9.9 eV against a measured 8.9 (Afanas'ev and Stesmans, 2000)."], "this_stack": {"electron_barrier_ev": 5.477, "hole_barrier_ev": 3.833, "r2scan_gap_at_one_k_point_ev": 1.408}, "mean_of_all_stacks": {"electron_barrier_ev": 4.735, "hole_barrier_ev": 4.574, "percent_with_a_gap": 90.0}, "partly_crystallised": false, "strongest_bragg_peak_of_the_cations": 0.202, "mean_atom_of_the_channel_faces": {"bonds_to_insulator_anions": 1.875, "bonds_to_insulator_cations": 0.062, "bonds_along_the_face": 0.0, "share_with_under_four_bonds": 0.25}, "largest_force_left_ev_angstrom": 0.091, "quench_ps": 13.8, "structure_from_learned_potential": {"lattice_angstrom": [[11.782, 0.0, 0.0], [0.0, 11.782, 0.0], [0.0, 0.0, 34.221]], "sites_fractional": [["Ga", 0.9982, 0.0024, 0.434], ["In", 0.2733, 0.2289, 0.4309], ["Ga", 0.0362, 0.4896, 0.4275], ["In", 0.2784, 0.8063, 0.439], ["Ga", 0.5258, 0.9687, 0.4286], ["In", 0.7015, 0.2101, 0.4305], ["Ga", 0.5319, 0.5535, 0.4251], ["In", 0.7797, 0.7587, 0.4181], ["As", 0.1379, 0.3599, 0.3863], ["As", 0.4162, 0.1233, 0.3879], ["As", 0.1217, 0.8886, 0.3895], ["As", 0.3824, 0.6533, 0.3883], ["As", 0.6202, 0.3882, 0.3898], ["As", 0.8814, 0.1349, 0.391], ["As", 0.6279, 0.8664, 0.3784], ["As", 0.9162, 0.6168, 0.3874], ["Ga", 0.9997, 0.2523, 0.3444], ["In", 0.259, 0.0093, 0.3456], ["Ga", 0.0156, 0.7608, 0.3443], ["In", 0.261, 0.5101, 0.3453], ["Ga", 0.5066, 0.2622, 0.3442], ["In", 0.759, 0.0104, 0.3429], ["Ga", 0.4978, 0.7492, 0.3408], ["In", 0.7573, 0.5023, 0.3449], ["As", 0.1151, 0.125, 0.3012], ["As", 0.385, 0.375, 0.3012], ["As", 0.1151, 0.625, 0.3012], ["As", 0.385, 0.875, 0.3012], ["As", 0.6151, 0.125, 0.3012], ["As", 0.885, 0.375, 0.3012], ["As", 0.6151, 0.625, 0.3012], ["As", 0.885, 0.875, 0.3012], ["Ga", 0.0, 0.0, 0.2582], ["In", 0.25, 0.25, 0.2582], ["Ga", 0.0, 0.5, 0.2582], ["In", 0.25, 0.75, 0.2582], ["Ga", 0.5, 0.0, 0.2582], ["In", 0.75, 0.25, 0.2582], ["Ga", 0.5, 0.5, 0.2582], ["In", 0.75, 0.75, 0.2582], ["As", 0.1151, 0.375, 0.2152], ["As", 0.385, 0.125, 0.2152], ["As", 0.1151, 0.875, 0.2152], ["As", 0.385, 0.625, 0.2152], ["As", 0.6151, 0.375, 0.2152], ["As", 0.885, 0.125, 0.2152], ["As", 0.6151, 0.875, 0.2152], ["As", 0.885, 0.625, 0.2152], ["Ga", 0.0, 0.25, 0.1721], ["In", 0.25, 0.0, 0.1721], ["Ga", 0.0, 0.75, 0.1721], ["In", 0.25, 0.5, 0.1721], ["Ga", 0.5, 0.25, 0.1721], ["In", 0.75, 0.0, 0.1721], ["Ga", 0.5, 0.75, 0.1721], ["In", 0.75, 0.5, 0.1721], ["As", 0.1151, 0.125, 0.1291], ["As", 0.385, 0.375, 0.1291], ["As", 0.1151, 0.625, 0.1291], ["As", 0.385, 0.875, 0.1291], ["As", 0.6151, 0.125, 0.1291], ["As", 0.885, 0.375, 0.1291], ["As", 0.6151, 0.625, 0.1291], ["As", 0.885, 0.875, 0.1291], ["Ga", 0.9928, 0.0006, 0.0882], ["In", 0.2463, 0.2594, 0.0874], ["Ga", 0.9967, 0.5077, 0.0867], ["In", 0.2509, 0.7444, 0.0864], ["Ga", 0.5021, 0.9997, 0.0887], ["In", 0.7475, 0.2495, 0.0855], ["Ga", 0.5024, 0.5, 0.086], ["In", 0.7541, 0.7401, 0.0848], ["As", 0.1117, 0.3845, 0.0456], ["As", 0.39, 0.1321, 0.0466], ["As", 0.0986, 0.8643, 0.048], ["As", 0.3762, 0.6073, 0.0421], ["As", 0.6239, 0.3834, 0.0395], ["As", 0.8702, 0.1082, 0.0445], ["As", 0.6103, 0.872, 0.0469], ["As", 0.8892, 0.6195, 0.0388], ["Ga", 0.9873, 0.2498, 0.0113], ["In", 0.2213, 0.0195, 0.0204], ["Ga", 0.9865, 0.7621, 0.9936], ["In", 0.2365, 0.4863, 0.9928], ["Ga", 0.5292, 0.2309, 0.0057], ["In", 0.7646, 0.9548, 0.9979], ["Ga", 0.4502, 0.7824, 0.0146], ["In", 0.7984, 0.4612, 0.994], ["O", 0.6369, 0.3902, 0.8958], ["O", 0.6928, 0.4877, 0.6375], ["Si", 0.3892, 0.0518, 0.6184], ["O", 0.4588, 0.3847, 0.8467], ["Si", 0.4698, 0.153, 0.701], ["Si", 0.7784, 0.096, 0.5482], ["O", 0.0551, 0.4913, 0.5551], ["Si", 0.7657, 0.9473, 0.4779], ["O", 0.1775, 0.7878, 0.7586], ["Si", 0.7659, 0.4681, 0.5256], ["O", 0.2612, 0.0249, 0.6028], ["O", 0.3229, 0.0564, 0.779], ["Si", 0.4213, 0.6221, 0.5035], ["O", 0.8525, 0.441, 0.8841], ["O", 0.8915, 0.2213, 0.8881], ["Si", 0.7035, 0.2205, 0.798], ["O", 0.5231, 0.0388, 0.7209], ["Si", 0.3526, 0.2985, 0.8519], ["O", 0.7736, 0.2795, 0.6295], ["O", 0.2472, 0.3619, 0.9521], ["O", 0.167, 0.1811, 0.9162], ["O", 0.0524, 0.3712, 0.9098], ["O", 0.8954, 0.111, 0.6554], ["Si", 0.9148, 0.6734, 0.8204], ["O", 0.3861, 0.5427, 0.5387], ["O", 0.4397, 0.68, 0.5929], ["O", 0.4435, 0.5371, 0.4675], ["O", 0.8971, 0.781, 0.8494], ["O", 0.1325, 0.5831, 0.7457], ["Si", 0.2951, 0.911, 0.9456], ["O", 0.6628, 0.0132, 0.4549], ["O", 0.9779, 0.0727, 0.9374], ["Si", 0.9486, 0.3441, 0.88], ["O", 0.258, 0.8062, 0.919], ["Si", 0.2378, 0.5306, 0.7711], ["O", 0.0685, 0.5091, 0.6265], ["O", 0.1803, 0.2061, 0.7439], ["Si", 0.1223, 0.1742, 0.5034], ["O", 0.5665, 0.6157, 0.8005], ["O", 0.7184, 0.9867, 0.6378], ["O", 0.759, 0.0923, 0.9283], ["O", 0.6668, 0.3969, 0.5033], ["Si", 0.6096, 0.7187, 0.6928], ["O", 0.0306, 0.9667, 0.7331], ["O", 0.3344, 0.855, 0.8055], ["O", 0.1092, 0.1554, 0.9922], ["O", 0.7167, 0.9038, 0.8387], ["Si", 0.7322, 0.4916, 0.9011], ["O", 0.0178, 0.7483, 0.7079], ["Si", 0.3683, 0.5569, 0.5853], ["O", 0.5359, 0.6985, 0.5113], ["Si", 0.637, 0.9627, 0.7229], ["O", 0.6361, 0.8052, 0.5985], ["O", 0.7166, 0.0859, 0.7957], ["O", 0.5197, 0.4501, 0.7437], ["O", 0.1739, 0.6108, 0.8924], ["O", 0.8946, 0.3253, 0.9795], ["O", 0.6207, 0.9616, 0.9633], ["O", 0.1449, 0.0916, 0.5404], ["Si", 0.2012, 0.7706, 0.5185], ["O", 0.3616, 0.5876, 0.7663], ["O", 0.014, 0.3427, 0.761], ["Si", 0.4621, 0.3023, 0.5833], ["O", 0.2468, 0.8836, 0.5422], ["O", 0.3195, 0.7138, 0.4959], ["O", 0.8261, 0.0387, 0.5068], ["O", 0.8678, 0.9096, 0.4472], ["Si", 0.0124, 0.418, 0.6541], ["O", 0.7119, 0.4189, 0.71], ["O", 0.5182, 0.991, 0.8135], ["O", 0.5731, 0.1835, 0.9592], ["O", 0.3491, 0.0134, 0.8563], ["O", 0.2805, 0.6201, 0.9595], ["O", 0.0509, 0.8877, 0.6528], ["Si", 0.0726, 0.7048, 0.7478], ["Si", 0.8064, 0.0183, 0.6724], ["O", 0.4047, 0.9177, 0.4524], ["O", 0.0803, 0.4824, 0.4766], ["O", 0.6334, 0.2668, 0.7613], ["Si", 0.8781, 0.0969, 0.9057], ["O", 0.0045, 0.1363, 0.7896], ["O", 0.5197, 0.725, 0.6571], ["O", 0.8648, 0.8501, 0.6039], ["O", 0.5573, 0.0577, 0.8951], ["Si", 0.9976, 0.8801, 0.6966], ["Si", 0.193, 0.686, 0.9318], ["O", 0.1782, 0.9836, 0.9571], ["O", 0.2423, 0.5819, 0.5986], ["O", 0.3467, 0.8716, 0.9879], ["O", 0.4841, 0.2981, 0.5358], ["Si", 0.7617, 0.508, 0.6781], ["O", 0.0498, 0.2879, 0.5162], ["Si", 0.888, 0.209, 0.6219], ["Si", 0.1988, 0.8379, 0.8016], ["Si", 0.0234, 0.4251, 0.516], ["O", 0.6902, 0.1947, 0.5356], ["O", 0.2353, 0.4052, 0.7523], ["O", 0.5537, 0.2627, 0.6921], ["O", 0.732, 0.0567, 0.7096], ["O", 0.7402, 0.5337, 0.9448], ["O", 0.0047, 0.3272, 0.8368], ["O", 0.6549, 0.9018, 0.7645], ["O", 0.9736, 0.7118, 0.78], ["Si", 0.1809, 0.322, 0.914], ["O", 0.8282, 0.274, 0.797], ["O", 0.8662, 0.9044, 0.688], ["O", 0.8768, 0.849, 0.975], ["Si", 0.6242, 0.0723, 0.9364], ["O", 0.8948, 0.4759, 0.6725], ["Si", 0.8548, 0.9083, 0.8405], ["O", 0.2084, 0.5384, 0.8175], ["O", 0.7411, 0.6038, 0.5189], ["O", 0.0344, 0.705, 0.605], ["Si", 0.4979, 0.578, 0.7606], ["Si", 0.6497, 0.9705, 0.8049], ["O", 0.0036, 0.5895, 0.8422], ["O", 0.3172, 0.2535, 0.8088], ["O", 0.892, 0.9996, 0.873], ["O", 0.6303, 0.2354, 0.8382], ["Si", 0.3002, 0.1874, 0.7671], ["O", 0.766, 0.4299, 0.5704], ["Si", 0.106, 0.5926, 0.5866], ["Si", 0.7362, 0.8998, 0.6017], ["O", 0.1417, 0.8133, 0.4781], ["Si", 0.6622, 0.6906, 0.4945], ["O", 0.0606, 0.1045, 0.4673], ["Si", 0.5935, 0.3608, 0.8522], ["Si", 0.0038, 0.8365, 0.6108], ["Si", 0.6771, 0.5736, 0.825], ["O", 0.2436, 0.2194, 0.487], ["O", 0.7159, 0.984, 0.5646], ["O", 0.8865, 0.4365, 0.5063], ["O", 0.9044, 0.943, 0.7979], ["O", 0.8734, 0.1478, 0.5781], ["Si", 0.4214, 0.0734, 0.8903], ["O", 0.4521, 0.9214, 0.615], ["O", 0.7237, 0.6391, 0.6881], ["O", 0.0924, 0.3702, 0.6906], ["Si", 0.0166, 0.0025, 0.7796], ["O", 0.3987, 0.2061, 0.8836], ["O", 0.0625, 0.9245, 0.5803], ["O", 0.687, 0.5948, 0.872], ["Si", 0.6001, 0.2763, 0.512], ["O", 0.4232, 0.171, 0.594], ["O", 0.538, 0.6712, 0.7292], ["O", 0.9878, 0.3005, 0.628], ["O", 0.7215, 0.8182, 0.4907], ["O", 0.4039, 0.1005, 0.6629], ["Si", 0.6023, 0.351, 0.726], ["O", 0.2448, 0.3535, 0.8734], ["O", 0.3734, 0.0111, 0.9293], ["O", 0.1249, 0.9541, 0.8043], ["Si", 0.3832, 0.9807, 0.8121], ["Si", 0.1379, 0.6193, 0.8473], ["O", 0.586, 0.3209, 0.6011], ["O", 0.1582, 0.7507, 0.835], ["Si", 0.7038, 0.3803, 0.6092], ["O", 0.6653, 0.437, 0.821], ["O", 0.3965, 0.4201, 0.5971], ["O", 0.3919, 0.2138, 0.7336], ["O", 0.0756, 0.7104, 0.9544], ["Si", 0.1277, 0.333, 0.7345], ["O", 0.7954, 0.6186, 0.8069], ["Si", 0.5056, 0.7869, 0.6151], ["O", 0.6561, 0.6468, 0.4481], ["O", 0.6419, 0.8516, 0.6957], ["Si", 0.1809, 0.9822, 0.5668], ["Si", 0.9642, 0.267, 0.7965], ["O", 0.5743, 0.2239, 0.4695], ["Si", 0.1063, 0.1022, 0.9481], ["O", 0.1403, 0.6781, 0.5442]]}, "structure_after_r2scan": {"lattice_angstrom": [[11.782, 0.0, 0.0], [0.0, 11.782, 0.0], [0.0, 0.0, 34.221]], "sites_fractional": [["Ga", 0.9967, 0.0014, 0.4329], ["In", 0.2763, 0.2293, 0.432], ["Ga", 0.0364, 0.4867, 0.4275], ["In", 0.2775, 0.8016, 0.4385], ["Ga", 0.5236, 0.9673, 0.428], ["In", 0.7003, 0.2032, 0.431], ["Ga", 0.533, 0.5475, 0.425], ["In", 0.7794, 0.756, 0.4187], ["As", 0.1383, 0.3569, 0.3864], ["As", 0.4164, 0.1236, 0.3878], ["As", 0.121, 0.8861, 0.3893], ["As", 0.3845, 0.6502, 0.3882], ["As", 0.6222, 0.3837, 0.3899], ["As", 0.8809, 0.1349, 0.391], ["As", 0.6282, 0.8632, 0.3787], ["As", 0.9174, 0.6172, 0.3876], ["Ga", 0.9991, 0.2513, 0.3443], ["In", 0.2583, 0.0085, 0.346], ["Ga", 0.0153, 0.7609, 0.344], ["In", 0.2602, 0.509, 0.3457], ["Ga", 0.5078, 0.2626, 0.3439], ["In", 0.7584, 0.0093, 0.3434], ["Ga", 0.4977, 0.7484, 0.3408], ["In", 0.7574, 0.5023, 0.3455], ["As", 0.1151, 0.125, 0.3012], ["As", 0.385, 0.375, 0.3012], ["As", 0.1151, 0.625, 0.3012], ["As", 0.385, 0.875, 0.3012], ["As", 0.6151, 0.125, 0.3012], ["As", 0.885, 0.375, 0.3012], ["As", 0.6151, 0.625, 0.3012], ["As", 0.885, 0.875, 0.3012], ["Ga", 0.0, 0.0, 0.2582], ["In", 0.25, 0.25, 0.2582], ["Ga", 0.0, 0.5, 0.2582], ["In", 0.25, 0.75, 0.2582], ["Ga", 0.5, 0.0, 0.2582], ["In", 0.75, 0.25, 0.2582], ["Ga", 0.5, 0.5, 0.2582], ["In", 0.75, 0.75, 0.2582], ["As", 0.1151, 0.375, 0.2152], ["As", 0.385, 0.125, 0.2152], ["As", 0.1151, 0.875, 0.2152], ["As", 0.385, 0.625, 0.2152], ["As", 0.6151, 0.375, 0.2152], ["As", 0.885, 0.125, 0.2152], ["As", 0.6151, 0.875, 0.2152], ["As", 0.885, 0.625, 0.2152], ["Ga", 0.0, 0.25, 0.1721], ["In", 0.25, 0.0, 0.1721], ["Ga", 0.0, 0.75, 0.1721], ["In", 0.25, 0.5, 0.1721], ["Ga", 0.5, 0.25, 0.1721], ["In", 0.75, 0.0, 0.1721], ["Ga", 0.5, 0.75, 0.1721], ["In", 0.75, 0.5, 0.1721], ["As", 0.1151, 0.125, 0.1291], ["As", 0.385, 0.375, 0.1291], ["As", 0.1151, 0.625, 0.1291], ["As", 0.385, 0.875, 0.1291], ["As", 0.6151, 0.125, 0.1291], ["As", 0.885, 0.375, 0.1291], ["As", 0.6151, 0.625, 0.1291], ["As", 0.885, 0.875, 0.1291], ["Ga", 0.9923, 0.0004, 0.0872], ["In", 0.2488, 0.257, 0.0866], ["Ga", 0.9976, 0.5057, 0.0858], ["In", 0.2507, 0.7446, 0.0855], ["Ga", 0.5015, 0.0001, 0.0878], ["In", 0.7476, 0.2496, 0.0848], ["Ga", 0.501, 0.5014, 0.0852], ["In", 0.7533, 0.7409, 0.0843], ["As", 0.1129, 0.3817, 0.0447], ["As", 0.3911, 0.1317, 0.0441], ["As", 0.0985, 0.8648, 0.0467], ["As", 0.3747, 0.6074, 0.0401], ["As", 0.6255, 0.3861, 0.0388], ["As", 0.8681, 0.1069, 0.0434], ["As", 0.6087, 0.8716, 0.0461], ["As", 0.8904, 0.6209, 0.0383], ["Ga", 0.9855, 0.2494, 0.0106], ["In", 0.2205, 0.0205, 0.0181], ["Ga", 0.9863, 0.7652, 0.9924], ["In", 0.2336, 0.4839, 0.9903], ["Ga", 0.5317, 0.2341, 0.0042], ["In", 0.7585, 0.9565, 0.9957], ["Ga", 0.4491, 0.783, 0.0122], ["In", 0.7976, 0.4647, 0.992], ["O", 0.6236, 0.3883, 0.8939], ["O", 0.6814, 0.4787, 0.6388], ["Si", 0.3846, 0.0446, 0.6161], ["O", 0.4481, 0.3808, 0.8441], ["Si", 0.4624, 0.1477, 0.6988], ["Si", 0.7747, 0.0944, 0.5463], ["O", 0.0522, 0.4848, 0.5551], ["Si", 0.7648, 0.945, 0.477], ["O", 0.167, 0.7838, 0.7572], ["Si", 0.7617, 0.4653, 0.5258], ["O", 0.2565, 0.0165, 0.601], ["O", 0.3144, 0.0497, 0.777], ["Si", 0.4196, 0.6143, 0.5026], ["O", 0.8405, 0.4323, 0.8821], ["O", 0.8814, 0.2133, 0.8865], ["Si", 0.6917, 0.215, 0.7964], ["O", 0.5164, 0.0351, 0.7195], ["Si", 0.343, 0.2934, 0.8493], ["O", 0.7683, 0.2747, 0.6287], ["O", 0.2334, 0.3593, 0.9497], ["O", 0.1592, 0.1768, 0.914], ["O", 0.0411, 0.365, 0.907], ["O", 0.8902, 0.1059, 0.6535], ["Si", 0.9067, 0.665, 0.8174], ["O", 0.3798, 0.5351, 0.5374], ["O", 0.4343, 0.6743, 0.5905], ["O", 0.4421, 0.5295, 0.4666], ["O", 0.8874, 0.7732, 0.8461], ["O", 0.1271, 0.5796, 0.7419], ["Si", 0.2908, 0.909, 0.9438], ["O", 0.662, 0.0118, 0.4541], ["O", 0.973, 0.063, 0.9344], ["Si", 0.9373, 0.3366, 0.8774], ["O", 0.255, 0.8039, 0.9172], ["Si", 0.2294, 0.5276, 0.7686], ["O", 0.0615, 0.5069, 0.6263], ["O", 0.1698, 0.2004, 0.7429], ["Si", 0.1214, 0.1709, 0.5026], ["O", 0.5583, 0.6107, 0.7977], ["O", 0.7123, 0.9824, 0.6346], ["O", 0.756, 0.0785, 0.928], ["O", 0.6615, 0.3969, 0.5031], ["Si", 0.604, 0.7129, 0.6906], ["O", 0.0218, 0.9633, 0.7302], ["O", 0.3224, 0.8496, 0.8047], ["O", 0.1022, 0.1513, 0.9899], ["O", 0.7073, 0.8958, 0.8356], ["Si", 0.7217, 0.4871, 0.8987], ["O", 0.0103, 0.7455, 0.7052], ["Si", 0.3632, 0.5504, 0.584], ["O", 0.5351, 0.689, 0.5109], ["Si", 0.6296, 0.9579, 0.7197], ["O", 0.6314, 0.8006, 0.595], ["O", 0.7074, 0.0807, 0.7945], ["O", 0.5124, 0.4468, 0.7408], ["O", 0.1657, 0.6096, 0.8905], ["O", 0.8933, 0.3274, 0.9793], ["O", 0.6085, 0.9641, 0.9639], ["O", 0.1427, 0.085, 0.5385], ["Si", 0.2001, 0.7616, 0.5172], ["O", 0.3536, 0.5826, 0.7634], ["O", 0.0025, 0.3376, 0.7586], ["Si", 0.4569, 0.2962, 0.5821], ["O", 0.2436, 0.8765, 0.5403], ["O", 0.3202, 0.7083, 0.4952], ["O", 0.8257, 0.0379, 0.5053], ["O", 0.867, 0.907, 0.4465], ["Si", 0.0057, 0.4135, 0.6529], ["O", 0.7085, 0.4102, 0.7106], ["O", 0.5101, 0.9821, 0.8102], ["O", 0.5773, 0.1867, 0.958], ["O", 0.3454, 0.0087, 0.8545], ["O", 0.2767, 0.6178, 0.9573], ["O", 0.0435, 0.8854, 0.65], ["Si", 0.0647, 0.6999, 0.7448], ["Si", 0.7995, 0.0135, 0.6694], ["O", 0.4033, 0.9139, 0.4516], ["O", 0.0744, 0.4768, 0.4768], ["O", 0.6179, 0.2606, 0.7606], ["Si", 0.8719, 0.0874, 0.9031], ["O", 0.9905, 0.1311, 0.787], ["O", 0.519, 0.7153, 0.6536], ["O", 0.8591, 0.8459, 0.6007], ["O", 0.5518, 0.0575, 0.8941], ["Si", 0.9896, 0.8768, 0.6936], ["Si", 0.189, 0.6842, 0.9297], ["O", 0.1732, 0.98, 0.9556], ["O", 0.2385, 0.5745, 0.5991], ["O", 0.3426, 0.8711, 0.9864], ["O", 0.4799, 0.2946, 0.5348], ["Si", 0.7548, 0.5004, 0.6783], ["O", 0.0465, 0.2818, 0.5161], ["Si", 0.8827, 0.2052, 0.6204], ["Si", 0.1867, 0.8354, 0.8], ["Si", 0.0191, 0.4185, 0.5162], ["O", 0.687, 0.1935, 0.5338], ["O", 0.2237, 0.3994, 0.7524], ["O", 0.5458, 0.2581, 0.6906], ["O", 0.7245, 0.052, 0.7065], ["O", 0.7315, 0.5297, 0.9427], ["O", 0.9928, 0.3196, 0.8343], ["O", 0.6506, 0.8969, 0.7612], ["O", 0.9655, 0.7015, 0.7769], ["Si", 0.1701, 0.3175, 0.9111], ["O", 0.8154, 0.2706, 0.7947], ["O", 0.8578, 0.8987, 0.6851], ["O", 0.8699, 0.8452, 0.9754], ["Si", 0.6187, 0.0711, 0.9353], ["O", 0.8876, 0.469, 0.6717], ["Si", 0.8453, 0.9003, 0.837], ["O", 0.2003, 0.5408, 0.815], ["O", 0.7429, 0.6017, 0.5181], ["O", 0.0297, 0.7009, 0.6028], ["Si", 0.4897, 0.5745, 0.7575], ["Si", 0.6417, 0.9637, 0.8017], ["O", 0.9949, 0.5834, 0.8406], ["O", 0.3094, 0.2457, 0.8066], ["O", 0.8824, 0.991, 0.87], ["O", 0.6207, 0.2307, 0.8371], ["Si", 0.2913, 0.1803, 0.7648], ["O", 0.7564, 0.4306, 0.571], ["Si", 0.1028, 0.587, 0.586], ["Si", 0.7307, 0.8958, 0.5984], ["O", 0.1391, 0.8004, 0.4768], ["Si", 0.6611, 0.6862, 0.4938], ["O", 0.0637, 0.1037, 0.4653], ["Si", 0.5823, 0.3565, 0.8501], ["Si", 0.9979, 0.832, 0.6081], ["Si", 0.6681, 0.5679, 0.8223], ["O", 0.2434, 0.2191, 0.4879], ["O", 0.711, 0.9813, 0.5616], ["O", 0.8818, 0.4277, 0.5077], ["O", 0.8949, 0.9352, 0.7945], ["O", 0.8686, 0.1449, 0.5766], ["Si", 0.4157, 0.0709, 0.8883], ["O", 0.448, 0.9144, 0.6129], ["O", 0.7178, 0.6319, 0.6885], ["O", 0.0865, 0.3652, 0.6891], ["Si", 0.006, 0.9982, 0.7766], ["O", 0.3905, 0.2032, 0.8818], ["O", 0.0577, 0.9187, 0.5775], ["O", 0.6784, 0.5903, 0.8694], ["Si", 0.5958, 0.2755, 0.5108], ["O", 0.4174, 0.1644, 0.592], ["O", 0.528, 0.6695, 0.7266], ["O", 0.9823, 0.2968, 0.6265], ["O", 0.7188, 0.8153, 0.4893], ["O", 0.399, 0.0933, 0.6607], ["Si", 0.5944, 0.3455, 0.7246], ["O", 0.2347, 0.3485, 0.8707], ["O", 0.3676, 0.0109, 0.9278], ["O", 0.1141, 0.9524, 0.8021], ["Si", 0.3751, 0.9741, 0.81], ["Si", 0.1283, 0.618, 0.8453], ["O", 0.5804, 0.3114, 0.6005], ["O", 0.1428, 0.7509, 0.8338], ["Si", 0.6959, 0.3749, 0.6091], ["O", 0.6548, 0.4316, 0.8191], ["O", 0.3933, 0.4146, 0.5964], ["O", 0.3806, 0.2068, 0.7306], ["O", 0.0734, 0.7095, 0.9535], ["Si", 0.1183, 0.3276, 0.7332], ["O", 0.7878, 0.6086, 0.8042], ["Si", 0.5018, 0.7804, 0.6123], ["O", 0.6554, 0.6425, 0.4476], ["O", 0.6334, 0.8469, 0.6925], ["Si", 0.1772, 0.9749, 0.5646], ["Si", 0.9512, 0.2618, 0.7936], ["O", 0.5692, 0.2239, 0.4683], ["Si", 0.0996, 0.0974, 0.9459], ["O", 0.1418, 0.6697, 0.5437]]}, "definitions": "The barrier for holes is the channel's valence edge less the insulator's, and that for electrons is the insulator's conduction edge less the channel's. By our own rule, the glass's valence edge passes over one filled level for every 20 anions, which in oxides usually puts it 0.2 to 0.7 eV under the highest, and with nitrogen can put it further. Its conduction edge passes over up to as many empty levels that are spread over fewer than ten atoms.", "run_times": ["r²SCAN and HSE06 on the channel's crystal in our DFT code (8 atoms): 279 s on 16 vCPUs (AMD EPYC).", "melt, quench and vibrations of the glass with PET-MAD, 6 runs (117 atoms): 2,438 to 2,602 s each on 4 vCPUs (AMD EPYC).", "r²SCAN relaxation of the glass in our DFT code, 6 runs (117 atoms): 114 to 294 s each on 16 vCPUs (AMD EPYC, Intel Xeon).", "levels of the glass in our DFT code, once with HSE06 and twice with dielectric-dependent PBE0, 6 runs (117 atoms): 205 to 374 s each on 16 vCPUs (AMD EPYC, Intel Xeon).", "melt and quench of the insulator on the channel with PET-MAD, 10 runs (259 atoms): 742 to 1,656 s each on 16 vCPUs (AMD EPYC, Intel Xeon).", "r²SCAN relaxation of the stack in our DFT code, 10 runs (259 atoms): 201 to 949 s each on 16 vCPUs (AMD EPYC)."]}